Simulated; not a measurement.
{"formula": "CaZn(AsO4)F", "space_group": "C2/c", "property": "orbital make-up of the electronic states", "method": {"name": "r²SCAN, with Löwdin's projections of the states", "program": "our DFT code", "known_error": "In our tests on 61 crystals, our DFT code and VASP agreed within 0.05 eV on a centre and 1 point on a share nine times in ten, but another choice of orbitals often changes a share by 10 to 60% of itself, and typically moves a centre by 0.1 eV, or by 0.3 for an early metal's d and 0.7 for a metal's p."}, "notes": ["Our DFT code projects the states on free atoms' orbitals, made orthogonal by Löwdin's method, and our own script averages over energy, so counts and shares are approximate.", "A shell's centre is the mean energy of the middle 80% of its filled states, over all its element's atoms, and its marks are the means around their 10% and 90% points. Its count includes its share of the bonds, so a formally empty shell has one too.", "What a shell has below the lowest energy that is counted, as in the 2s bands of N, O and F, is left out, so its count can be short.", "In our tests against measurement (in arXiv:1505.05245 and arXiv:2007.11150), r²SCAN put the d states of Zn and Cd 1.6 to 3.2 eV too high.", "Energies are from the valence-band top, and states are counted down to −12 eV, or −17 for Zn 3d and As 4s. A shell may have gaps between its marks, so its centre is a mean and needn't be a level. Weight in a distant band can pull a mark far out, and the centre too.", "The shares of the highest filled and the lowest empty state are means over any states that are degenerate with them. Those within 0.3 eV can differ, since a flatter band nearby can outweigh that state.", "The empty d shell of Ca is projected on for the shares, and not for the counts.", "The d shell of Ca is wide enough to take in part of the neighbours' states, so its weight in the filled states can be too high.", "The remaining notes are on the crystal's structure and ground state.", "The gap in r²SCAN is typically 20 to 30% too narrow, by our tests."], "caution": "Some of these results are doubtful; see the notes after them.", "structure": {"cell": {"a": 6.704, "b": 9.008, "c": 7.139, "beta": 113.96}, "sites": [["Ca", "4e", 0, 0.3359, 0.25], ["Zn", "4a", 0, 0, 0], ["As", "4e", 0, 0.6801, 0.25], ["O", "8f", 0.1165, 0.2155, 0.6241], ["O", "8f", 0.1771, 0.4369, 0.9255], ["F", "4e", 0, 0.0888, 0.25]], "relaxed_in": "r²SCAN", "starting_structure": "a calculated one from the Open Quantum Materials Database"}, "values": {"filled_shells": {"Zn 3d": {"electrons_per_atom": 9.9, "centre_eV": -3.5, "lower_mark_eV": -5.1, "upper_mark_eV": -1.4}, "As 4s": {"electrons_per_atom": 0.5, "centre_eV": -8.27, "lower_mark_eV": -8.5, "upper_mark_eV": -6.8}, "As 4p": {"electrons_per_atom": 1.2, "centre_eV": -4.54, "lower_mark_eV": -5.5, "upper_mark_eV": -2.5}, "O 2p": {"electrons_per_atom": 5.1, "centre_eV": -2.31, "lower_mark_eV": -5.7, "upper_mark_eV": -0.5}, "F 2p": {"electrons_per_atom": 5.8, "centre_eV": -3.67, "lower_mark_eV": -5.7, "upper_mark_eV": -1.4}}, "shares_within_0.3_eV_of_the_valence_band_top_percent": {"O 2p": 72, "Zn 3d": 19, "F 2p": 6, "Ca 3d": 1, "the rest": 2}, "shares_within_0.3_eV_of_the_conduction_band_bottom_percent": {"As 4s": 16, "O 2p": 15, "F 2p": 1, "Ca 3d": 1, "the rest": 68}, "shares_of_the_highest_filled_state_percent": {"O 2p": 82, "Zn 3d": 15, "F 2p": 1, "the rest": 1}, "shares_of_the_lowest_empty_state_percent": {"As 4s": 15, "O 2p": 12, "F 2p": 1, "Ca 3d": 1, "the rest": 72}}, "ground_state": {"method": "r²SCAN", "program": "our DFT code", "energy_above_hull_meV_per_atom": 11, "magnetic_order": "none"}, "notes_on_the_results": {"notes": ["The rest of the states lies in shells that aren't named, such as most elements' outer s, or in no orbital, as between the atoms. At the conduction-band bottom it is so large that the named shells are a poor description. Most metals' empty p shells aren't projected on, so their neighbours' counts and shares take in part of that weight."]}, "run_times": {"this_property": ["Our DFT code, r²SCAN single point with density of states, 2 runs (16 atoms, 100 k-points, 1,089-point k-mesh for the density of states): 25 to 28 s each on 16 vCPUs (AMD EPYC).", "Of these, the runs added for the analysis of the shells (methods run: r²SCAN) used 7.5 vCPU-minutes.", "Of these, the runs added for the analysis of the band edges (methods run: r²SCAN) used 6.7 vCPU-minutes.", "A calculation may also rest on runs that weren't added for it."]}}